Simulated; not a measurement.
{"formula": "Pd2PtCu", "space_group": "Cmcm", "property": "relaxed structure and formation energy", "method": {"name": "r²SCAN", "program": "dft", "known_error": "On alloys and other crystals with few anions or none in our tests, it missed measured formation enthalpies by 0.05 eV per atom and volumes by 1.5% on average. Its competing phases and elements may have used any of our builds. Put on one zero, their energies agreed within 0.13 meV per atom in nine of ten, but about one magnetic run in fifty ended in another state."}, "notes": ["A learned potential took the relaxation's first steps, and DFT finished it. No distortion of lower symmetry was looked for, except any that an order of spins or orbitals brings, so the crystal may be unstable against one.", "The values with spin–orbit coupling rest on a further run, with no atom moved and the spins started along c. All the others leave it out.", "The hull is built from a list of measured and predicted phases of these elements, in the same method. Most of those were relaxed by a learned potential and then loosely by DFT, which in a few left the potential's cell as it was.", "In our tests the cohesive energies of 22 transition metals missed by 0.4 eV per atom on average, and a compound carries its elements' errors in proportion.", "The states at the Fermi level are averaged over about 0.1 eV.", "The formation energy is relative to fcc Pd (ferromagnetic in r²SCAN, unlike the real metal; the moments lower that metal by about 10 meV per Pd atom), fcc Pt and fcc Cu."], "caution": "Some of these results are doubtful; see the notes after them.", "values": {"formation_energy_eV_per_atom": -0.059, "energy_above_hull_meV_per_atom": 42, "cohesive_energy_eV_per_atom": 4.5, "band_gap_eV": 0.0, "states_at_fermi_level_per_eV_per_atom": 1.25, "unenhanced_sommerfeld_coefficient_mJ_per_K2_per_mol_of_atoms": 2.95, "density_g_per_cm3": 13.71, "volume_Å3_per_atom": 14.27, "magnetic_order": "ferromagnetic", "kind_of_order_is_decided_in_this_method": false, "net_moment_μB_per_formula_unit": 0.64, "formation_energy_with_spin_orbit_eV_per_atom": -0.064, "band_gap_with_spin_orbit_eV": 0.0, "dimensions_of_bonding": 3, "is_polar": false, "nearest_neighbours_Å": {"Pd–Cu": 2.66, "Pd–Pt": 2.68}, "neighbours": {"Pd": "4 Cu (2 at 2.66, 1 at 2.69 and 1 at 2.75 Å), 4 Pt (1 at 2.68 and 3 at 2.76 Å) and 4 Pd (2 at 2.73 and 2 at 2.76 Å) [cuboctahedron]", "Pt": "8 Pd (2 at 2.68 and 6 at 2.76 Å), 2 Cu at 2.72 Å and 2 Pt at 2.74 Å [cuboctahedron]", "Cu": "8 Pd (4 at 2.66, 2 at 2.69 and 2 at 2.75 Å), 2 Pt at 2.72 Å and 2 Cu at 2.80 Å [cuboctahedron]"}, "lowest_mixture_of_other_formulas": [{"formula": "Pd5Pt2Cu", "space_group": "Immm", "share_of_atoms": 0.667, "formation_energy_eV_per_atom": -0.067, "structure_is_by_analogy": true}, {"formula": "PdCu", "space_group": "Pm-3m", "share_of_atoms": 0.167, "formation_energy_eV_per_atom": -0.124, "structure_is_from": "the Materials Project"}, {"formula": "PtCu", "space_group": "R-3m", "share_of_atoms": 0.167, "formation_energy_eV_per_atom": -0.184, "structure_is_from": "the Materials Project"}], "energy_above_that_mixture_meV_per_atom": 37}, "structure": {"cell": {"a": 7.595, "b": 7.775, "c": 3.868}, "sites": [["Pd", "8g", 0.241, 0.1237, 0.25], ["Pt", "4c", 0, 0.3755, 0.25], ["Cu", "4c", 0, 0.8702, 0.25]], "relaxed_in": "r²SCAN", "before_relaxation": {"source": "a calculated one from the Alexandria database", "space_group": "Cmcm", "cell": {"a": 7.682, "b": 7.843, "c": 3.922}, "sites": [["Pd", "8g", 0.2419, 0.1239, 0.25], ["Pt", "4c", 0, 0.3755, 0.25], ["Cu", "4c", 0, 0.8701, 0.25]]}}, "notes_on_the_results": {"notes": ["The crystal lies 42 meV per atom above another structure of this formula, one from Alexandria in space group Cmmm. That structure has a formation energy of −0.102 eV per atom and 14.3 Å³ per atom, and is listed with 4 atoms in its primitive cell. On its own mesh of k-points, that structure's gap is zero in r²SCAN.", "The magnetic order is undecided, since the lowest states are too close to rank with confidence. DFT often gives a metal weak moments that the real one lacks, so this one's may not be real.", "Its states at the Fermi level have no value with spin–orbit coupling, since the ground state and the further runs with it and without it don't all have the same net moment, which may or may not be the coupling's doing."]}, "run_times": {"relaxation_and_ground_state": ["The learned potential PET-MAD, first guess at the structure, which DFT may not use (8 atoms): 9 s on 4 vCPUs (AMD EPYC).", "r²SCAN single point, 19 runs (8 atoms): from 13 s (300 k-points, light settings) to 3.2 min (300 k-points, spin-polarised, light settings) on 4 vCPUs (Intel Xeon), summing to 20 min.", "r²SCAN single point, 9 runs (spin-polarised): from 25 s (8 atoms, 800 k-points) to 95 s (16 atoms, 192 k-points, light settings) on 16 vCPUs, summing to 7.9 min.", "r²SCAN relaxation (8 atoms, 350 k-points, spin-polarised, 5 steps): 40 s on 16 vCPUs (Intel Xeon).", "r²SCAN single point with band energies (8 atoms, 800 k-points, bands at 283 k-points, spin-polarised): 24 s on 16 vCPUs (AMD EPYC).", "r²SCAN single point with density of states, 2 runs (8 atoms, 216 k-points, 1,728-point k-mesh for the density of states, spin-polarised): 16 to 26 s each on 16 vCPUs (Intel Xeon).", "r²SCAN+SOC single point with density of states (8 atoms, 216 k-points, 1,728-point k-mesh for the density of states): 59 s on 16 vCPUs (Intel Xeon).", "Together these used 4.2 vCPU-hours."]}}